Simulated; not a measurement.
{"formula": "YCo2ZnGe2", "space_group": "P-3m1", "property": "magnetic ground state among collinear orders", "method": {"name": "r²SCAN", "program": "dft", "known_error": "On metals of V to Ni other than oxides and halides in our tests, it told rightly whether a magnet has a net moment or is an antiferromagnet in 82 of 96, made strong magnets' net moments 14% too large on average, and gave moments to 13 of 22 that have no magnetic order. Its competing phases and elements may have used any of our builds. Put on one zero, their energies agreed within 0.13 meV per atom in nine of ten, but about one magnetic run in fifty ended in another state."}, "notes": ["The moments are spins alone, and a site's is that within a sphere whose radius is about 0.4 of its atom's shortest bond.", "r²SCAN puts the magnetic metals Cr, Fe and Co too low in energy beside many of their compounds, so one that has been made can seem unstable, most of all where that element is among its competing phases.", "Plain r²SCAN's moments in the antiferromagnetic metals that we tested were about right where the measured ones are large, but 1 to 2 μB too high where those are about 2 μB or less. Plain r²SCAN also gives moments, small or large, to many metals that have no magnetic order."], "caution": "Some of these results are doubtful; see the notes after them.", "structure": {"cell": {"a": 4.022, "c": 6.645}, "sites": [["Y", "1a", 0, 0, 0], ["Co", "2d", "1/3", "2/3", 0.366], ["Zn", "1b", 0, 0, 0.5], ["Ge", "2d", "1/3", "2/3", 0.7268]], "relaxed_in": "r²SCAN", "starting_structure": "a calculated one from the Alexandria database"}, "values": {"magnetic_order": "antiferromagnetic", "kind_of_order_is_decided_in_this_method": true, "net_moment_μB_per_formula_unit": 0.0, "site_moments_μB": {"Co": [0.78, -0.78]}, "list_of_orders": [{"order": "the ground state's order (spins opposed in 2/3 of the Co–Co pairs at 2.92 Å, none at 4.96 Å and 1/3 at 5.38 Å)", "energy_meV_per_magnetic_atom": -8.4}, {"order": "spins opposed in 1/3 of the Co–Co pairs at 2.92 Å, all at 4.96 Å and 1/3 at 5.38 Å (0.6 μB on Co)", "energy_meV_per_magnetic_atom": -5.7}, {"order": "spins opposed in 2/3 of the Co–Co pairs at 2.92 Å, none at 4.96 Å and 2/3 at 5.38 Å", "energy_meV_per_magnetic_atom": -5.7}, {"order": "spins opposed in 1/3 of the Co–Co pairs at 2.92 Å, all at 4.96 Å and 2/3 at 5.38 Å (0.6 μB on Co)", "energy_meV_per_magnetic_atom": -4.1}, {"order": "no moments", "energy_meV_per_magnetic_atom": 0}]}, "ground_state": {"method": "r²SCAN", "program": "dft", "energy_above_hull_meV_per_atom": 61}, "notes_on_the_results": {"notes": ["By their coarse meshes of k-points, the list's energies can be several meV off.", "Spins are opposed in 2/3 of the Co–Co pairs at 2.93 Å and in 2/3 at 4.02 Å. The spins form (101) layers 1.2 to 1.9 Å apart, two up and two down. DFT often gives a metal weak moments that the real one lacks, so this one's may not be real.", "This is the lowest state found from 11 collinear starts. The list's distances and energies, per Co, are from rougher runs with fewer k-points, on the structure relaxed from parallel spins. With the two compared states relaxed and with the full k-points, this state lies 10.7 meV per Co below the state without moments. The list leaves out further states, from −2.8 up.", "In its magnetic order, a distortion strains the crystal by up to 0.2%, which is averaged out in the structure that is given."]}}